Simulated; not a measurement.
{"formula": "Sr2ZrGeO6", "space_group": "Fm-3m", "property": "infrared spectrum", "method": {"name": "r²SCAN, from the harmonic vibrations at Γ and the Born charges", "program": "dft", "known_error": "In our tests of r²SCAN on 200 measured infrared and Raman lines of 41 crystals, half of the frequencies were within 1.6% and nine in ten within 7%, soft ones worst, but no intensity was compared with a measurement."}, "notes": ["By symmetry, the optical modes are A1g + Eg + 2T2g, seen in Raman spectra alone; 4T1u, seen in infrared spectra alone; and T1g + T2u, seen in neither.", "Only a few kinds of bond are examined in naming a mode's motion, so it may also stretch others.", "The lines are at their harmonic, transverse frequencies, and a negative one is imaginary. Stability away from Γ wasn't calculated. Intensities are areas, averaged over directions and for a mole of the formula as it's written. A relative one has the largest as 100, and is null where symmetry forbids the line. Only the main shares of the kinetic energy are given.", "The remaining notes are on the crystal's structure and ground state.", "The gap in r²SCAN is typically 20 to 30% too narrow, by our tests."], "caution": "Some of these results are doubtful; see the notes after them.", "structure": {"cell": {"a": 7.925}, "sites": [["Sr", "8c", 0.25, 0.25, 0.25], ["Zr", "4a", 0, 0, 0], ["Ge", "4b", 0.5, 0.5, 0.5], ["O", "24e", 0.2611, 0, 0]], "relaxed_in": "r²SCAN", "starting_structure": "a calculated one from the Materials Project"}, "values": {"infrared_active_lines": 4, "strongest_line_cm-1": null, "as_calculated_for_the_unstable_structure": {"strongest_line_cm-1": 273, "its_intensity_km_per_mol": 4944, "total_intensity_km_per_mol": 10471, "highest_polar_longitudinal_frequency_cm-1": 770, "lines": [{"frequency_cm-1": -87, "symmetry": "T1g", "relative_intensity": null, "raman_active": false, "kinetic_energy": "O 100%"}, {"frequency_cm-1": 127, "symmetry": "T2g", "relative_intensity": null, "raman_active": true, "kinetic_energy": "Sr 99%"}, {"frequency_cm-1": 127, "symmetry": "T1u", "relative_intensity": 32, "raman_active": false, "kinetic_energy": "Sr 58%, O 27%"}, {"frequency_cm-1": 268, "symmetry": "T2u", "relative_intensity": null, "raman_active": false, "kinetic_energy": "O 100%"}, {"frequency_cm-1": 273, "symmetry": "T1u", "relative_intensity": 100, "raman_active": false, "kinetic_energy": "O 48%, Zr 46%"}, {"frequency_cm-1": 350, "symmetry": "T1u", "relative_intensity": 18, "raman_active": false, "kinetic_energy": "Ge 70%, Zr 24%"}, {"frequency_cm-1": 436, "symmetry": "T2g", "relative_intensity": null, "raman_active": true, "kinetic_energy": "O 99%"}, {"frequency_cm-1": 559, "symmetry": "Eg", "relative_intensity": null, "raman_active": true, "kinetic_energy": "O 100%", "motion": "stretches Ge–O"}, {"frequency_cm-1": 635, "symmetry": "T1u", "relative_intensity": 62, "raman_active": false, "kinetic_energy": "O 97%", "motion": "stretches Ge–O"}, {"frequency_cm-1": 840, "symmetry": "A1g", "relative_intensity": null, "raman_active": true, "kinetic_energy": "O 100%", "motion": "stretches Ge–O"}]}}, "ground_state": {"method": "r²SCAN", "program": "dft", "energy_above_hull_meV_per_atom": 5, "magnetic_order": "none"}, "notes_on_the_results": {"notes": ["No line or strength counts as a value, since the structure is unstable.", "The Born charges, as means over directions and each element's atoms, are 2.54 for Sr, 5.43 for Zr, 4.87 for Ge and −2.56 for O. A line's dipole needn't follow from the mean Born charges, since their principal values run from −3.86 to −1.91 for O. A flat surface's strongest phonon polariton, at which the permittivity is −1, lies at 736 cm⁻¹, and most of its motion is that of lines of higher frequency than the one at 273 cm⁻¹.", "An imaginary frequency means that in r²SCAN the crystal would distort along that vibration. Moving the atoms along the vibration at 87i cm⁻¹ would lower the space group to I4/m, R-3 or C2/m, or further, depending on how its components are combined."]}, "run_times": {"this_property": ["r²SCAN DFPT Γ-point phonons, permittivity and Born charges with their ground state (10 atoms, 4×4×4 k-mesh, further k-points of its own for the field's response): 18 s on 4 vCPUs (AMD EPYC)."]}}